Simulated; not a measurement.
{"formula": "BaTeSe", "space_group": "Cc", "property": "phonon spectrum", "method": {"name": "harmonic phonons by finite displacements in r²SCAN+rVV10", "program": "The DFT code for the forces and phonopy 4.13 for the interpolation, with our own scripts for the force constants and sums", "known_error": "In our tests of r²SCAN on insulators without moments, the highest optical frequency at Γ, without any longitudinal shift, was typically 1.3% from the measured one (91 crystals) and the entropy at 298 K 1.2% (62), with nine in ten within about 6 and 4%, but one soft polar mode was 30% too low."}, "notes": ["The force constants are from frozen waves at 6 distinct wavevectors, on a superlattice that is at least 10 Å across.", "The LO–TO splitting is from Born charges and ε∞ found by perturbation theory with r²SCAN.", "The optical frequencies at Γ are without the shift of the longitudinal modes.", "The sums over the modes are given whether or not the crystal survives to each temperature, and leave out anharmonicity and thermal expansion.", "An instability between the calculated wavevectors could be missed, as could a weak one to a uniform strain.", "The Debye temperature is that of a Debye spectrum with the same mean frequency, and can lie far from the usual one, which rests on the sound waves.", "The dispersion's lines are in the reciprocal axes of the conventional cell, and run from Γ up to the wave that doubles the primitive cell. A point with * is interpolated, which is least sure for the lowest branches, and can make a real mode imaginary. At ζ = 0 the longitudinal modes have their shift for that direction.", "Wavevectors q are in the reciprocal axes of the conventional cell. After ≡ comes the shortest equivalent one.", "The values leave out spin–orbit coupling.", "The remaining notes are on the crystal's structure and ground state.", "Without spin–orbit coupling, a narrow gap in r²SCAN+rVV10 of a compound of Sb, Te, Hg or Tl can be too wide as well as too narrow."], "values": {"has_imaginary_modes": false, "highest_frequency_cm-1": 206, "optical_frequencies_at_gamma_cm-1": [39, 48, 63, 82, 84, 88, 93, 98, 101, 110, 111, 118, 121, 177, 177], "highest_longitudinal_frequency_at_gamma_cm-1": 180, "frequencies_at_zone_boundary_cm-1": {"q = (0, 0, 1/2)": [20, 20, 35, 35, 55, 55, 75, 75, 90, 90, 102, 102, 116, 116, 131, 131, 177, 177], "q = (1, 0, 0) ≡ (0, 1, 0)": [23, 35, 46, 52, 70, 71, 78, 81, 84, 86, 93, 100, 113, 115, 123, 124, 205, 206], "q = (1/2, 1/2, 0)": [30, 39, 41, 53, 56, 67, 72, 82, 84, 91, 94, 100, 110, 114, 116, 126, 177, 205], "q = (1/2, 1/2, 1/2)": [34, 36, 44, 47, 55, 70, 73, 82, 88, 92, 95, 99, 104, 116, 119, 124, 177, 205], "q = (1, 0, 1/2) ≡ (0, 1, 1/2)": [36, 36, 45, 45, 68, 68, 77, 77, 89, 89, 98, 98, 116, 116, 121, 121, 206, 206]}, "dispersion_cm-1": {"(ζ, 0, 0)": {"ζ = 0": [0, 0, 0, 42, 48, 64, 82, 84, 88, 98, 101, 104, 110, 111, 118, 131, 177, 180], "ζ = 1/4*": [18, 24, 42, 49, 49, 67, 69, 83, 91, 97, 98, 102, 105, 111, 120, 128, 182, 183], "ζ = 1/2*": [24, 40, 43, 50, 56, 66, 75, 81, 87, 91, 98, 100, 110, 110, 121, 123, 192, 192], "ζ = 3/4*": [30, 36, 42, 52, 63, 70, 76, 78, 86, 91, 98, 99, 113, 117, 119, 122, 201, 202], "ζ = 1": [23, 35, 46, 52, 70, 71, 78, 81, 84, 86, 93, 100, 113, 115, 123, 124, 205, 206]}, "(0, ζ, 0)": {"ζ = 0": [0, 0, 0, 39, 49, 63, 82, 84, 90, 93, 101, 101, 110, 117, 118, 121, 177, 180], "ζ = 1/4*": [5, 13, 29, 45, 49, 64, 81, 84, 89, 93, 99, 100, 110, 112, 119, 124, 182, 184], "ζ = 1/2*": [13, 24, 47, 51, 55, 66, 78, 83, 89, 92, 94, 99, 103, 114, 121, 126, 192, 194], "ζ = 3/4*": [20, 32, 45, 53, 68, 70, 77, 82, 84, 88, 92, 101, 106, 118, 120, 126, 202, 202], "ζ = 1": [23, 35, 46, 52, 70, 71, 78, 81, 84, 86, 93, 100, 113, 115, 123, 124, 205, 206]}, "(0, 0, ζ)": {"ζ = 0": [0, 0, 0, 40, 48, 63, 82, 84, 88, 95, 98, 106, 111, 118, 121, 139, 177, 177], "ζ = 1/8*": [5, 8, 14, 38, 47, 64, 81, 84, 87, 95, 99, 106, 112, 120, 120, 138, 177, 177], "ζ = 1/4*": [11, 16, 28, 35, 44, 67, 75, 82, 87, 94, 99, 105, 113, 120, 124, 137, 177, 177], "ζ = 3/8*": [16, 21, 33, 40, 42, 66, 71, 79, 89, 92, 101, 104, 114, 118, 128, 134, 177, 177], "ζ = 1/2": [20, 20, 35, 35, 55, 55, 75, 75, 90, 90, 102, 102, 116, 116, 131, 131, 177, 177]}}, "density_of_states": {"bin_width_cm-1": 20, "percent_of_modes": [1, 12, 13, 14, 25, 16, 9, 0, 2, 5, 4]}, "mean_frequency_cm-1": 92, "mean_frequency_by_element_cm-1": {"Ba": 82, "Te": 91, "Se": 103}, "debye_temperature_of_the_mean_frequency_K": 176, "widest_gap_cm-1": 38, "branch_groups": [{"branches": 16, "range_cm-1": [0, 139], "kinetic_energy_percent": {"Ba": 37, "Te": 33, "Se": 30}}, {"branches": 2, "range_cm-1": [177, 206], "kinetic_energy_percent": {"Se": 63, "Te": 37}}], "zero_point_energy_meV_per_atom": 17.1, "vibrational_free_energy_meV_per_atom": {"50 K": 15, "100 K": 6, "200 K": -27, "298 K": -72, "600 K": -255, "1000 K": -558}, "vibrational_entropy_J_per_K_mol_atoms": {"50 K": 10.7, "100 K": 23.4, "200 K": 39.2, "298 K": 48.9, "600 K": 66.1, "1000 K": 78.8}, "isochoric_heat_capacity_J_per_K_mol_atoms": {"50 K": 14.8, "100 K": 21.2, "200 K": 23.9, "298 K": 24.4, "600 K": 24.8, "1000 K": 24.9}, "isochoric_specific_heat_at_298_K_J_per_g_K": 0.213, "mean_on_site_force_constant_N_per_m": {"Ba": 63, "Te": 80, "Se": 62}, "rms_displacement_along_one_axis_at_298_K_Å": {"Ba": 0.139, "Te": 0.145, "Se": 0.152}, "rms_displacement_along_one_axis_at_0_K_Å": {"Ba": 0.044, "Te": 0.045, "Se": 0.053}, "rms_displacement_by_axis_at_298_K_Å": {"Ba": {"a": 0.145, "b": 0.137, "c": 0.131}, "Te": {"a": 0.149, "b": 0.136, "c": 0.145}, "Se": {"a": 0.162, "b": 0.13, "c": 0.151}}}, "structure": {"cell": {"a": 5.11, "b": 10.216, "c": 8.852, "beta": 106.94}, "sites": [["Ba", "4a", 0, 0.1399, 0], ["Te", "4a", 0.1367, 0.3947, 0.778], ["Se", "4a", 0.3476, 0.1114, 0.7196]], "relaxed_in": "r²SCAN+rVV10", "starting_structure": "a calculated one from the Alexandria database"}, "ground_state": {"method": "r²SCAN+rVV10", "program": "dft", "energy_above_hull_meV_per_atom": 100, "magnetic_order": "none"}, "notes_on_the_results": {"notes": ["The zone's boundary is listed only where a wave doubles the cell. The softest mode there has 42% of its kinetic energy on Ba, 40% on Te and 18% on Se."]}, "run_times": {"this_property": ["r²SCAN+rVV10 single point, 82 runs: from 8 s (6 atoms, 256 k-points) to 81 s (12 atoms, 128 k-points) on 16 vCPUs, summing to 48 min.", "r²SCAN DFPT permittivity and Born charges with their ground state (6 atoms, 96 k-points, 1,372-point k-mesh for the density and further k-points of its own for the field's response): 2.4 min on 16 vCPUs (Intel Xeon).", "phonopy, phonon spectrum and thermal properties from given force constants (6 atoms): 2 s on 4 vCPUs (AMD EPYC).", "phonopy, phonon density of states from given force constants (6 atoms): 1 s on 4 vCPUs (AMD EPYC).", "phonopy, phonon dispersion from given force constants (6 atoms): 1 s on 4 vCPUs (AMD EPYC).", "Together these used 13 vCPU-hours."]}}